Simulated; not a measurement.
{"formula": "Ba2YInTe5", "space_group": "Cmc2_1", "property": "infrared spectrum", "method": {"name": "r²SCAN+rVV10, from the harmonic vibrations at Γ and the Born charges, with the response to a field in r²SCAN", "program": "dft", "known_error": "In our tests of r²SCAN on 200 measured infrared and Raman lines of 41 crystals, half of the frequencies were within 1.6% and nine in ten within 7%, soft ones worst, but no intensity was compared with a measurement."}, "notes": ["By symmetry, the optical modes are 9A2, seen in Raman spectra alone; and 17A1 + 8B1 + 17B2, seen in both Raman and infrared spectra.", "Only a few kinds of bond are examined in naming a mode's motion, so it may also stretch others.", "The lines are at their harmonic, transverse frequencies. Stability away from Γ wasn't calculated. Intensities are areas, averaged over directions and for a mole of the formula as it's written. A relative one has the largest as 100, and is null where symmetry forbids the line. Brackets give the direction of the field that is absorbed. Only the main shares of the kinetic energy are given.", "The values leave out spin–orbit coupling.", "The remaining notes are on the crystal's structure and ground state.", "Without spin–orbit coupling, a narrow gap in r²SCAN+rVV10 of a compound of Sb, Te, Hg or Tl can be too wide as well as too narrow.", "With spin–orbit coupling a gap in r²SCAN+rVV10 is usually too narrow, so it needn't be nearer the real one than the gap without."], "structure": {"cell": {"a": 4.545, "b": 20.228, "c": 14.189}, "sites": [["Ba", "4a", 0, 0.1191, 0], ["Ba", "4a", 0, 0.1304, 0.3663], ["Y", "4a", 0, 0.2088, 0.6642], ["In", "4a", 0, 0.444, 0.249], ["Te", "4a", 0, 0.049, 0.6316], ["Te", "4a", 0, 0.2922, 0.0207], ["Te", "4a", 0, 0.3097, 0.3174], ["Te", "4a", 0, 0.3563, 0.681], ["Te", "4a", 0, 0.4956, 0.921]], "relaxed_in": "r²SCAN+rVV10", "starting_structure": "a measured one from the Crystallography Open Database"}, "values": {"infrared_active_lines": 42, "strongest_line_cm-1": 130, "its_intensity_km_per_mol": 411, "total_intensity_km_per_mol": 1586, "highest_polar_longitudinal_frequency_cm-1": 202, "lines": [{"frequency_cm-1": 28, "symmetry": "A1 (∥ c)", "relative_intensity": 1, "raman_active": true, "kinetic_energy": "Te 61%, Ba 24%"}, {"frequency_cm-1": 34, "symmetry": "A1 (∥ c)", "relative_intensity": 0, "raman_active": true, "kinetic_energy": "Te 48%, Ba 25%, In 24%"}, {"frequency_cm-1": 38, "symmetry": "B2 (∥ b)", "relative_intensity": 0, "raman_active": true, "kinetic_energy": "Ba 47%, Te 41%"}, {"frequency_cm-1": 38, "symmetry": "A2", "relative_intensity": null, "raman_active": true, "kinetic_energy": "Te 57%, In 29%"}, {"frequency_cm-1": 44, "symmetry": "B1 (∥ a)", "relative_intensity": 0, "raman_active": true, "kinetic_energy": "Te 47%, In 38%"}, {"frequency_cm-1": 47, "symmetry": "A1 (∥ c)", "relative_intensity": 1, "raman_active": true, "kinetic_energy": "Te 61%, Ba 20%"}, {"frequency_cm-1": 48, "symmetry": "A2", "relative_intensity": null, "raman_active": true, "kinetic_energy": "Te 49%, Ba 32%, In 16%"}, {"frequency_cm-1": 48, "symmetry": "B2 (∥ b)", "relative_intensity": 2, "raman_active": true, "kinetic_energy": "Te 64%, In 22%"}, {"frequency_cm-1": 51, "symmetry": "A2", "relative_intensity": null, "raman_active": true, "kinetic_energy": "Te 47%, Ba 46%"}, {"frequency_cm-1": 54, "symmetry": "B1 (∥ a)", "relative_intensity": 0, "raman_active": true, "kinetic_energy": "Te 70%, Y 18%"}, {"frequency_cm-1": 56, "symmetry": "A2", "relative_intensity": null, "raman_active": true, "kinetic_energy": "Te 60%, Ba 24%"}, {"frequency_cm-1": 57, "symmetry": "B2 (∥ b)", "relative_intensity": 2, "raman_active": true, "kinetic_energy": "Te 43%, Ba 27%, In 27%"}, {"frequency_cm-1": 57, "symmetry": "B2 (∥ b)", "relative_intensity": 0, "raman_active": true, "kinetic_energy": "Te 48%, In 22%, Ba 21%"}, {"frequency_cm-1": 59, "symmetry": "A1 (∥ c)", "relative_intensity": 4, "raman_active": true, "kinetic_energy": "Te 49%, Ba 36%"}, {"frequency_cm-1": 61, "symmetry": "B2 (∥ b)", "relative_intensity": 4, "raman_active": true, "kinetic_energy": "Te 66%, Ba 21%"}, {"frequency_cm-1": 61, "symmetry": "A1 (∥ c)", "relative_intensity": 1, "raman_active": true, "kinetic_energy": "Te 56%, In 21%, Ba 18%"}, {"frequency_cm-1": 72, "symmetry": "B1 (∥ a)", "relative_intensity": 0, "raman_active": true, "kinetic_energy": "Ba 80%, Te 19%"}, {"frequency_cm-1": 73, "symmetry": "B2 (∥ b)", "relative_intensity": 0, "raman_active": true, "kinetic_energy": "Ba 48%, Te 46%"}, {"frequency_cm-1": 79, "symmetry": "B1 (∥ a)", "relative_intensity": 0, "raman_active": true, "kinetic_energy": "Te 94%"}, {"frequency_cm-1": 82, "symmetry": "A1 (∥ c)", "relative_intensity": 4, "raman_active": true, "kinetic_energy": "Te 50%, Ba 46%"}, {"frequency_cm-1": 82, "symmetry": "A1 (∥ c)", "relative_intensity": 0, "raman_active": true, "kinetic_energy": "Ba 59%, Te 35%"}, {"frequency_cm-1": 84, "symmetry": "A2", "relative_intensity": null, "raman_active": true, "kinetic_energy": "Te 88%"}, {"frequency_cm-1": 86, "symmetry": "B2 (∥ b)", "relative_intensity": 0, "raman_active": true, "kinetic_energy": "Te 65%, Ba 32%"}, {"frequency_cm-1": 91, "symmetry": "A1 (∥ c)", "relative_intensity": 2, "raman_active": true, "kinetic_energy": "Te 75%, Ba 22%"}, {"frequency_cm-1": 91, "symmetry": "B2 (∥ b)", "relative_intensity": 0, "raman_active": true, "kinetic_energy": "Te 79%"}, {"frequency_cm-1": 92, "symmetry": "B1 (∥ a)", "relative_intensity": 7, "raman_active": true, "kinetic_energy": "Te 75%"}, {"frequency_cm-1": 95, "symmetry": "A2", "relative_intensity": null, "raman_active": true, "kinetic_energy": "Te 56%, Ba 43%"}, {"frequency_cm-1": 96, "symmetry": "B2 (∥ b)", "relative_intensity": 0, "raman_active": true, "kinetic_energy": "Ba 50%, Te 46%"}, {"frequency_cm-1": 98, "symmetry": "A1 (∥ c)", "relative_intensity": 4, "raman_active": true, "kinetic_energy": "Te 51%, Ba 48%"}, {"frequency_cm-1": 100, "symmetry": "A2", "relative_intensity": null, "raman_active": true, "kinetic_energy": "Te 49%, Ba 45%"}, {"frequency_cm-1": 102, "symmetry": "B1 (∥ a)", "relative_intensity": 23, "raman_active": true, "kinetic_energy": "Ba 49%, Te 48%"}, {"frequency_cm-1": 108, "symmetry": "B2 (∥ b)", "relative_intensity": 34, "raman_active": true, "kinetic_energy": "Te 65%, Ba 32%"}, {"frequency_cm-1": 109, "symmetry": "A1 (∥ c)", "relative_intensity": 22, "raman_active": true, "kinetic_energy": "Te 79%, Ba 18%"}, {"frequency_cm-1": 110, "symmetry": "A1 (∥ c)", "relative_intensity": 17, "raman_active": true, "kinetic_energy": "Te 56%, Ba 44%"}, {"frequency_cm-1": 114, "symmetry": "B2 (∥ b)", "relative_intensity": 16, "raman_active": true, "kinetic_energy": "Te 60%, Ba 38%"}, {"frequency_cm-1": 119, "symmetry": "A1 (∥ c)", "relative_intensity": 0, "raman_active": true, "kinetic_energy": "Te 84%"}, {"frequency_cm-1": 123, "symmetry": "B2 (∥ b)", "relative_intensity": 0, "raman_active": true, "kinetic_energy": "Te 90%"}, {"frequency_cm-1": 127, "symmetry": "B2 (∥ b)", "relative_intensity": 1, "raman_active": true, "kinetic_energy": "Te 80%, Ba 18%"}, {"frequency_cm-1": 127, "symmetry": "A1 (∥ c)", "relative_intensity": 0, "raman_active": true, "kinetic_energy": "Te 97%"}, {"frequency_cm-1": 130, "symmetry": "B1 (∥ a)", "relative_intensity": 100, "raman_active": true, "kinetic_energy": "Y 59%, Te 39%"}, {"frequency_cm-1": 131, "symmetry": "A2", "relative_intensity": null, "raman_active": true, "kinetic_energy": "Y 58%, Te 40%"}, {"frequency_cm-1": 133, "symmetry": "B2 (∥ b)", "relative_intensity": 20, "raman_active": true, "kinetic_energy": "Te 56%, In 34%", "motion": "stretches In–Te"}, {"frequency_cm-1": 139, "symmetry": "A1 (∥ c)", "relative_intensity": 3, "raman_active": true, "kinetic_energy": "Te 56%, In 31%", "motion": "stretches In–Te"}, {"frequency_cm-1": 154, "symmetry": "B2 (∥ b)", "relative_intensity": 40, "raman_active": true, "kinetic_energy": "Y 67%, Te 30%"}, {"frequency_cm-1": 155, "symmetry": "A1 (∥ c)", "relative_intensity": 0, "raman_active": true, "kinetic_energy": "Y 68%, Te 28%"}, {"frequency_cm-1": 157, "symmetry": "A2", "relative_intensity": null, "raman_active": true, "kinetic_energy": "Te 54%, In 46%", "motion": "stretches In–Te"}, {"frequency_cm-1": 157, "symmetry": "B1 (∥ a)", "relative_intensity": 22, "raman_active": true, "kinetic_energy": "Te 52%, In 48%", "motion": "stretches In–Te"}, {"frequency_cm-1": 164, "symmetry": "A1 (∥ c)", "relative_intensity": 24, "raman_active": true, "kinetic_energy": "Y 65%, Te 25%"}, {"frequency_cm-1": 177, "symmetry": "B2 (∥ b)", "relative_intensity": 2, "raman_active": true, "kinetic_energy": "Y 62%, Te 27%"}, {"frequency_cm-1": 195, "symmetry": "A1 (∥ c)", "relative_intensity": 23, "raman_active": true, "kinetic_energy": "In 64%, Te 34%", "motion": "stretches In–Te"}, {"frequency_cm-1": 201, "symmetry": "B2 (∥ b)", "relative_intensity": 0, "raman_active": true, "kinetic_energy": "In 61%, Te 36%", "motion": "stretches In–Te"}]}, "ground_state": {"method": "r²SCAN+rVV10", "program": "dft", "energy_above_hull_meV_per_atom": 0, "magnetic_order": "none"}, "notes_on_the_results": {"notes": ["The Born charges, as means over directions and each element's atoms, are 2.76 for Ba, 3.50 for Y, 2.67 for In and −2.34 for Te. A line's dipole needn't follow from the mean Born charges, since their principal values run from 2.55 to 4.43 for Y and from −3.38 to −1.44 for Te."]}, "run_times": {"this_property": ["r²SCAN+rVV10 finite-difference Γ-point phonons with their ground state (18 atoms, 40 k-points): 9.2 min on 16 vCPUs (Intel Xeon).", "r²SCAN DFPT permittivity and Born charges with their ground state (18 atoms, 40 k-points, 360-point k-mesh for the density and further k-points of its own for the field's response): 3.8 min on 16 vCPUs (AMD EPYC).", "Together these used 3.5 vCPU-hours."]}}